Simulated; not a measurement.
{"formula": "EuCuSF", "space_group": "P4/nmm", "property": "phonon spectrum", "method": {"name": "harmonic phonons by finite displacements in r²SCAN", "program": "The DFT code for the forces and phonopy 4.13 for the interpolation, with our own scripts for the force constants and sums", "known_error": "In our tests of r²SCAN on magnetic insulators, mostly with a U, the highest optical frequency at Γ, without any longitudinal shift, was typically 1% from the measured one and at worst 35% (17 crystals), and the entropy, which lacks the spins' part, up to 22% too low (4)."}, "notes": ["The force constants are from frozen waves at 6 distinct wavevectors, on a superlattice that is at least 7 Å across.", "The LO–TO splitting is from Born charges and ε∞ found by perturbation theory with PBEsol+U, on the crystal as relaxed in PBEsol+U, with a U of 8.8 eV on Eu, so the longitudinal modes and the highest frequency are less sure than the rest.", "The optical frequencies at Γ are without the shift of the longitudinal modes.", "On a superlattice under 10 Å across the displacements may be off by 5% or more, since it has few of the long waves on which they rest.", "The sums over the modes are given whether or not the crystal survives to each temperature, and leave out anharmonicity, thermal expansion and the spins' part.", "An instability between the calculated wavevectors could be missed, as could a weak one to a uniform strain.", "The Debye temperature is that of a Debye spectrum with the same mean frequency, and can lie far from the usual one, which rests on the sound waves.", "The dispersion's lines are in the reciprocal axes of the conventional cell, and run from Γ up to the wave that doubles the primitive cell. A point with * is interpolated, which is least sure for the lowest branches, and can make a real mode imaginary. At ζ = 0 the longitudinal modes have their shift for that direction. On a superlattice under 10 Å across, a low mode with * can be off by half or more, as one was in our test of HfVGe.", "The remaining notes are on the crystal's structure and ground state.", "r²SCAN can make the volume of a compound of divalent Eu 5% too small.", "r²SCAN puts europium's filled 4f states too high, so the real gap may be much wider than r²SCAN's.", "r²SCAN can choose the wrong magnetic order, or give one to a crystal that really has none."], "caution": "The crystal's structure or ground state is in some doubt; see the notes after the results.", "values": {"has_imaginary_modes": false, "highest_frequency_cm-1": 385, "optical_frequencies_at_gamma_cm-1": [66, 66, 74, 74, 91, 91, 96, 106, 143, 162, 162, 168, 226, 226, 232, 232, 243, 271, 315, 323, 323], "highest_longitudinal_frequency_at_gamma_cm-1": 385, "frequencies_at_zone_boundary_cm-1": {"Z": [42, 42, 47, 47, 68, 76, 84, 84, 85, 85, 96, 147, 162, 162, 219, 226, 226, 232, 232, 242, 271, 323, 323, 383], "X": [66, 66, 70, 70, 81, 81, 87, 87, 96, 96, 135, 135, 199, 199, 211, 211, 250, 250, 280, 280, 284, 284, 298, 298], "R": [68, 68, 71, 71, 79, 79, 84, 84, 94, 94, 138, 138, 199, 199, 203, 203, 265, 265, 275, 275, 280, 280, 299, 299], "A": [72, 72, 82, 82, 86, 86, 94, 94, 95, 95, 133, 133, 202, 202, 239, 239, 239, 239, 251, 251, 277, 277, 344, 344], "M": [72, 72, 78, 78, 86, 86, 95, 95, 99, 99, 133, 133, 202, 202, 232, 232, 239, 239, 260, 260, 274, 274, 345, 345]}, "dispersion_cm-1": {"(ζ, 0, 0)": {"ζ = 0": [0, 0, 0, 66, 67, 74, 74, 91, 91, 96, 106, 143, 162, 168, 196, 226, 232, 232, 243, 271, 276, 315, 323, 323], "ζ = 1/8*": [21, 29, 44, 68, 68, 75, 78, 90, 91, 95, 110, 139, 165, 173, 202, 230, 231, 234, 245, 270, 279, 309, 320, 321], "ζ = 1/4*": [40, 54, 68, 73, 76, 81, 83, 86, 88, 93, 123, 132, 173, 186, 213, 223, 239, 243, 250, 269, 285, 297, 311, 315], "ζ = 3/8*": [54, 69, 70, 74, 78, 82, 84, 87, 88, 101, 129, 134, 185, 200, 212, 217, 244, 252, 261, 275, 290, 292, 297, 306], "ζ = 1/2": [66, 66, 70, 70, 81, 81, 87, 87, 96, 96, 135, 135, 199, 199, 211, 211, 250, 250, 280, 280, 284, 284, 298, 298]}, "(ζ, ζ, 0)": {"ζ = 0": [0, 0, 0, 66, 67, 74, 74, 91, 91, 96, 106, 143, 162, 168, 196, 226, 232, 232, 243, 271, 276, 315, 323, 323], "ζ = 1/8*": [35, 39, 57, 67, 72, 76, 80, 88, 91, 95, 111, 137, 174, 178, 209, 223, 229, 236, 250, 268, 285, 303, 309, 326], "ζ = 1/4*": [62, 65, 72, 72, 80, 82, 86, 86, 100, 111, 115, 128, 197, 200, 215, 227, 232, 247, 259, 266, 273, 283, 310, 334], "ζ = 3/8*": [70, 72, 76, 76, 85, 85, 88, 93, 102, 107, 127, 132, 206, 217, 224, 224, 237, 239, 260, 267, 268, 270, 335, 341], "ζ = 1/2": [72, 72, 78, 78, 86, 86, 95, 95, 99, 99, 133, 133, 202, 202, 232, 232, 239, 239, 260, 260, 274, 274, 345, 345]}, "(0, 0, ζ)": {"ζ = 0": [0, 0, 0, 66, 66, 74, 74, 91, 91, 96, 110, 143, 162, 162, 217, 226, 226, 232, 232, 243, 271, 323, 323, 385], "ζ = 1/8*": [12, 12, 19, 64, 64, 76, 76, 91, 91, 96, 107, 144, 162, 162, 217, 226, 226, 232, 232, 243, 271, 323, 323, 384], "ζ = 1/4*": [24, 24, 38, 59, 59, 79, 79, 89, 89, 96, 99, 145, 162, 162, 218, 226, 226, 232, 232, 242, 271, 323, 323, 384], "ζ = 3/8*": [34, 34, 53, 53, 55, 82, 82, 87, 87, 88, 96, 146, 162, 162, 218, 226, 226, 232, 232, 242, 271, 323, 323, 383], "ζ = 1/2": [42, 42, 47, 47, 68, 76, 84, 84, 85, 85, 96, 147, 162, 162, 219, 226, 226, 232, 232, 242, 271, 323, 323, 383]}}, "density_of_states": {"bin_width_cm-1": 20, "percent_of_modes": [0, 1, 3, 15, 20, 4, 7, 0, 1, 4, 8, 7, 9, 8, 4, 3, 4, 1, 0, 0]}, "mean_frequency_cm-1": 170, "mean_frequency_by_element_cm-1": {"Eu": 102, "Cu": 91, "S": 220, "F": 268}, "debye_temperature_of_the_mean_frequency_K": 327, "widest_gap_cm-1": 15, "branch_groups": [{"branches": 12, "range_cm-1": [0, 147], "kinetic_energy_percent": {"Eu": 48, "Cu": 46}}, {"branches": 12, "range_cm-1": [162, 385], "kinetic_energy_percent": {"F": 48, "S": 46}}], "zero_point_energy_meV_per_atom": 31.7, "vibrational_free_energy_meV_per_atom": {"50 K": 31, "100 K": 27, "200 K": 6, "298 K": -25, "600 K": -163, "1000 K": -404}, "vibrational_entropy_J_per_K_mol_atoms": {"50 K": 4.5, "100 K": 12.7, "200 K": 25.7, "298 K": 34.7, "600 K": 51.5, "1000 K": 64.1}, "isochoric_heat_capacity_J_per_K_mol_atoms": {"50 K": 8.2, "100 K": 15.6, "200 K": 21.5, "298 K": 23.3, "600 K": 24.5, "1000 K": 24.8}, "isochoric_specific_heat_at_298_K_J_per_g_K": 0.349, "mean_on_site_force_constant_N_per_m": {"Eu": 110, "Cu": 37, "S": 97, "F": 84}, "rms_displacement_along_one_axis_at_298_K_Å": {"Eu": 0.087, "Cu": 0.137, "S": 0.094, "F": 0.097}, "rms_displacement_along_one_axis_at_0_K_Å": {"Eu": 0.036, "Cu": 0.057, "S": 0.052, "F": 0.06}, "rms_displacement_by_axis_at_298_K_Å": {"Eu": {"c": 0.09, "perpendicular to c": 0.086}, "Cu": {"c": 0.125, "perpendicular to c": 0.142}, "S": {"c": 0.097, "perpendicular to c": 0.093}, "F": {"c": 0.103, "perpendicular to c": 0.094}}}, "structure": {"origin_choice": 2, "cell": {"a": 3.897, "c": 8.602}, "sites": [["Eu", "2c", 0.25, 0.25, 0.3249], ["Cu", "2a", 0.75, 0.25, 0], ["S", "2c", 0.25, 0.25, 0.8359], ["F", "2b", 0.75, 0.25, 0.5]], "relaxed_in": "r²SCAN", "starting_structure": "a calculated one from the Materials Project"}, "ground_state": {"method": "r²SCAN", "program": "dft", "energy_above_hull_meV_per_atom": 61, "magnetic_order": "ferromagnetic", "kind_of_order_is_decided_in_this_method": false}, "notes_on_the_results": {"notes": ["The zone's boundary is listed only where a wave doubles the cell. The softest mode there has 80% of its kinetic energy on Eu, and moves the atoms mostly perpendicular to c.", "The forces are those of its calculated ferromagnetic order at 0 K.", "The remaining notes are on the crystal's structure and ground state.", "Going by its formulas, the lowest mixture of competing phases holds more trivalent Eu than the crystal does. r²SCAN binds that ion too weakly, and so puts the crystal too low against that mixture.", "The magnetic order is undecided, since the lowest states are too close to rank with confidence.", "The gap depends on the order: in r²SCAN and on the same k-points, another state, with opposed spins and no net moment, has a gap that is 0.15 eV wider."]}, "run_times": {"this_property": ["r²SCAN single point (8 atoms, 512 k-points, spin-polarised): 34 s on 4 vCPUs (AMD EPYC).", "r²SCAN single point, 23 runs (spin-polarised): from 29 s (8 atoms, 512 k-points) to 99 s (16 atoms, 256 k-points) on 16 vCPUs (AMD EPYC), summing to 25 min.", "PBEsol+U single point, 2 runs (8 atoms, spin-polarised): 10 s (64 k-points) and 18 s (294 k-points) on 4 vCPUs (AMD EPYC).", "PBEsol+U relaxation (8 atoms, 64 k-points, spin-polarised, 6 steps): 15 s on 4 vCPUs (AMD EPYC).", "PBEsol+U single point with band energies, 2 runs (8 atoms, 294 k-points, spin-polarised): 11 s (bands at 3 k-points) and 20 s (bands at 63 k-points) on 4 vCPUs (AMD EPYC).", "PBEsol+U DFPT permittivity and Born charges with their ground state (8 atoms, 192 k-points, further k-points of its own for the field's response, spin-polarised): 35 s on 16 vCPUs (AMD EPYC).", "phonopy, phonon spectrum and thermal properties from given force constants (8 atoms): 3 s on 4 vCPUs (AMD EPYC).", "phonopy, phonon density of states from given force constants (8 atoms): 2 s on 4 vCPUs (AMD EPYC).", "phonopy, phonon dispersion from given force constants (8 atoms): 2 s on 4 vCPUs (AMD EPYC).", "Together these used 6.8 vCPU-hours."]}}